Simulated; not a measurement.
{"formula": "Sc2PdZn5", "space_group": "Cmcm", "property": "plasma frequency and Fermi velocity", "method": {"name": "r²SCAN", "program": "The DFT code and BoltzTraP2 26.3.1", "known_error": "In our tests on 28 metals, its plasma frequencies missed the measured ones by 13% in the median and were mostly too high, most of all in the magnets Fe and FeSn, at 1.7 and 2.6 times the measured."}, "notes": ["BoltzTraP2 interpolated the bands from 2520 irreducible k-points. The sums over the Fermi surface are at 300 K, without spin–orbit coupling. The plasma frequency is Drude's, unscreened. All electrons are taken to have one mean free path λ, which isn't calculated. Correlations that make electrons heavier are left out."], "values": {"plasma_frequency_eV": 4.19, "rms_fermi_velocity_1e5_m_per_s": 5.27, "resistivity_times_mean_free_path_1e-16_ohm_m2": 15.6, "lowest_plasma_frequency_eV": 3.32, "highest_plasma_frequency_eV": 5.27, "resistivity_times_mean_free_path_along_best_axis_1e-16_ohm_m2": 10.4, "resistivity_times_mean_free_path_along_worst_axis_1e-16_ohm_m2": 23.0}, "structure": {"cell": {"a": 3.491, "b": 16.903, "c": 9.05}, "sites": [["Sc", "4a", 0, 0, 0], ["Sc", "4c", 0, 0.1698, 0.25], ["Pd", "4c", 0, 0.5409, 0.25], ["Zn", "4c", 0, 0.39, 0.25], ["Zn", "8f", 0, 0.2154, 0.6042], ["Zn", "8f", 0, 0.3676, 0.5194]], "relaxed_in": "r²SCAN", "starting_structure": "a calculated one from the Alexandria database"}, "ground_state": {"method": "r²SCAN", "program": "dft", "energy_above_hull_meV_per_atom": 78, "magnetic_order": "none"}, "notes_on_the_results": {"notes": ["The plasma frequency is 5.27 eV along a, 3.72 along c and 3.32 along b, with a root mean square of 4.19. On their own k-mesh, these sums have 0.40 states per eV and atom at the Fermi level.", "The resistivity times λ is 10.4 × 10⁻¹⁶ Ω m² along a, 18.9 along c and 23.0 along b, with a harmonic mean of 15.6."]}, "run_times": {"this_property": ["r²SCAN single point with band energies, 10 runs (16 atoms, 192 k-points): from 22 s (bands at 64 k-points) to 96 s (bands at 1,260 k-points) on 16 vCPUs (Intel Xeon), summing to 7.3 min.", "BoltzTraP2, band interpolation and Boltzmann transport, 5 runs (16 atoms): from 4 s (10 bands, 64 irreducible k-points) to 33 s (11 bands, 2,520 irreducible k-points) on 4 vCPUs (Intel Xeon), summing to 59 s.", "Together these used 2.0 vCPU-hours."]}}